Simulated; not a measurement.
{"formula": "K4MnBr6", "space_group": "R-3c", "property": "lattice thermal conductivity", "of": {"temperature_K": 300}, "method": {"name": "the phonons' Boltzmann equation with three-phonon, four-phonon and isotope scattering but none by spins, and wave-like tunnelling between branches, on forces from r²SCAN+U+rVV10", "program": "The DFT code, phono3py 4.13 and FourPhonon 1.3, with our own scripts for the force constants", "known_error": "In our test of r²SCAN near 300 K on 7 crystals with such strongly damped phonons, it was typically a factor of 1.4 from the measured value, and mostly too low. None of those was a metal or a magnet, or held hydrogen."}, "notes": ["The crystal is taken as perfectly ordered, and any mixing of its elements on one kind of site, as in a solid solution, would usually lower the conductivity, and greatly if their masses differ widely.", "The conductivity is a mean over directions, for the perfect lattice as it is at 0 K, whether or not that survives to this temperature.", "The force constants were fitted to the forces in 64 randomly displaced supercells, with Born charges found by perturbation theory with PBEsol+U, on the crystal as relaxed in that, with a U of 3.9 eV on Mn.", "The forces are those of the antiferromagnetic state that was calculated, at 0 K. Heat that the spins carry is left out, and so is their scattering of phonons. That scattering would lower the lattice's part, above all where the spins are disordered. In our test at 300 K, MnF₂, MnO and MnTe, and NiO and Fe₂O₃ with a U, came out at 0.7 to 1.4 times their measured conductivities, but Cr₂O₃ at 3.4 times.", "The strongest bonds set the cubic forces' share, which says little of a loosely held atom.", "The carriers' medians are weighted by the heat that each mode carries, and that of the free path needn't be the product of the other two. These medians follow whichever modes still carry the heat, so more scattering can raise them.", "Branches are counted from the lowest at each wavevector.", "The phonons' mesh has 375 wavevectors, and a listed mode's share of the heat is that of all its equivalent wavevectors together. The modes nearest Γ also stand for the longer waves that the mesh misses, so their shares, and those of the lowest frequencies, depend on the mesh.", "Tunnelling between branches is in the conductivity, and is left out of the shares of the heat and of the medians.", "An element's sites are numbered in the order in which the structure lists them.", "The heat capacity and the diffusivity too are the vibrations' alone.", "Wavevectors q are in the reciprocal axes of the conventional cell.", "The remaining notes are on the crystal's structure and ground state.", "In our tests on five chlorides and bromides, the gap in r²SCAN with a U was up to 1.5 eV too narrow.", "r²SCAN+U+rVV10 can choose the wrong magnetic order, or give one to a crystal that really has none."], "caution": "Some of these results are doubtful; see the notes after them.", "values": {"conductivity_W_per_m_K": 0.51, "conductivity_by_axis_W_per_m_K": {"a": 0.45, "b": 0.45, "c": 0.63}, "isotopically_pure_conductivity_W_per_m_K": 0.51, "conductivity_in_100_nm_grains_W_per_m_K": 0.47, "conductivity_by_axis_within_one_100_nm_grain_W_per_m_K": {"a": 0.41, "b": 0.41, "c": 0.58}, "frequency_below_which_heat_is_carried_in_100_nm_grains_cm-1": {"50%": 31, "90%": 89}, "percent_of_heat_by_the_lowest_three_branches_in_100_nm_grains": 57, "lattice_thermal_diffusivity_mm2_per_s": 0.4, "isochoric_heat_capacity_MJ_per_m3_K": 1.28, "heat_carriers": {"median_free_path_nm": 9.0, "median_speed_km_per_s": 1.6, "median_lifetime_ps": 4.4, "percent_of_heat_capacity_that_carries_half_the_heat": 0.77}, "frequency_below_which_heat_is_carried_cm-1": {"50%": 26, "90%": 82}, "percent_of_heat_by_frequency_cm-1": {"0 to 20": 34, "20 to 40": 38, "40 to 60": 12, "60 to 80": 5, "80 to 100": 4, "100 to 120": 2, "over 120": 4}, "percent_of_heat_by_branch": {"1": 20, "2": 23, "3": 19, "4": 9, "5": 5, "6": 1, "7 to 66": 22}, "modes_that_carry_the_most_heat": [{"branch": 3, "at": "q = (1/5, 0, 0)", "equivalent_wavevectors": 6, "frequency_cm-1": 19, "speed_km_per_s": 3.0, "lifetime_ps": 10, "percent_of_heat": 5.3}, {"branch": 3, "at": "q = (0, 0, 1/5)", "equivalent_wavevectors": 2, "frequency_cm-1": 14, "speed_km_per_s": 3.3, "lifetime_ps": 25, "percent_of_heat": 3.8}, {"branch": 3, "at": "q = (1/5, 0, 1/5)", "equivalent_wavevectors": 6, "frequency_cm-1": 24, "speed_km_per_s": 3.0, "lifetime_ps": 7.9, "percent_of_heat": 3.4}, {"branch": 1, "at": "q = (1/5, 0, 0)", "equivalent_wavevectors": 6, "frequency_cm-1": 10, "speed_km_per_s": 1.6, "lifetime_ps": 20, "percent_of_heat": 3.2}, {"branch": 2, "at": "q = (1/5, 0, 0)", "equivalent_wavevectors": 6, "frequency_cm-1": 11, "speed_km_per_s": 1.8, "lifetime_ps": 16, "percent_of_heat": 3.2}, {"branch": 3, "at": "q = (0, 1/5, 1/5)", "equivalent_wavevectors": 6, "frequency_cm-1": 23, "speed_km_per_s": 3.0, "lifetime_ps": 6.5, "percent_of_heat": 2.7}, {"branch": 2, "at": "q = (0, 1/5, 1/5)", "equivalent_wavevectors": 6, "frequency_cm-1": 14, "speed_km_per_s": 1.8, "lifetime_ps": 18, "percent_of_heat": 2.6}, {"branch": 1, "at": "q = (0, 1/5, 1/5)", "equivalent_wavevectors": 6, "frequency_cm-1": 13, "speed_km_per_s": 1.7, "lifetime_ps": 18, "percent_of_heat": 2.5}], "heat_capacity_weighted_anharmonic_linewidth_percent_of_frequency": 6.8, "cubic_forces_at_classical_thermal_displacements_percent_of_harmonic": 29, "four_phonon_percent_of_heat_carrying_phonons_scattering": 12, "tunnelling_percent_of_conductivity": 38}, "structure": {"cell": {"a": 12.509, "c": 15.452}, "sites": [["K", "6a", 0, 0, 0.25], ["K", "18e", 0.3793, 0, 0.25], ["Mn", "6b", 0, 0, 0], ["Br", "36f", 0.0327, 0.1916, 0.3985]], "relaxed_in": "r²SCAN+U+rVV10 (U = 1.7 eV on Mn)", "starting_structure": "a calculated one from the Materials Project"}, "ground_state": {"method": "r²SCAN+U+rVV10", "program": "dft", "energy_above_hull_meV_per_atom": 0, "magnetic_order": "antiferromagnetic", "kind_of_order_is_decided_in_this_method": false}, "notes_on_the_results": {"notes": ["The conductivity would be 9% higher without four-phonon scattering, and unchanged in the relaxation-time approximation.", "Our own correction for the longest sound waves, which phono3py's mesh samples poorly, gives 8% of the conductivity.", "The grains' walls are taken to scatter every phonon. The conductivity in grains includes 0.19 W/(m K) of tunnelling, which was calculated again with the walls' scattering added to the modes' widths. The values by axis within one grain include tunnelling.", "Tunnelling isn't calculated again for the mean values without four-phonon scattering and with one isotope of each element, but is held at 0.19 W/(m K).", "By the fitted force constants, the lowest optical mode at Γ is 28 cm⁻¹, with 67% of its kinetic energy on Br and 33% on K (22% on K1 and 12% on K2); and the lowest mode of the waves that double the cell, at q = (1/2, 0, 1/2), is 29 cm⁻¹, moving the atoms mostly perpendicular to c, with 71% of its kinetic energy on Br and 24% on K (13% on K2 and 11% on K1). Under 40 cm⁻¹ the fit can be off by tens of cm⁻¹, and can hide a weak instability. A mode can be low because its atoms are heavy, so these shares needn't show which atom is held most loosely.", "At 300 K its phonons are strongly damped. Heat then also shifts their frequencies, which is left out, and can change the value by a third or more.", "A separate calculation of its harmonic spectrum, by frozen waves, found no imaginary mode at its own wavevectors.", "The remaining notes are on the crystal's structure and ground state.", "The magnetic order is undecided, since the lowest states are too close to rank with confidence. The spins lie 7.7 Å or more apart and hardly couple, so they would be paramagnetic at all but the lowest temperatures.", "The gap depends on the order: in r²SCAN+U+rVV10 and on the same k-points, another state, with a net moment of 5.0 μB per formula unit, has a gap that is 0.19 eV narrower."]}, "run_times": {"this_property": ["Drawing of randomly displaced supercells: 3 s on 4 vCPUs (AMD EPYC).", "r²SCAN+U+rVV10 single point, 68 runs (spin-polarised): from 12 s (66 atoms, 1 k-point) to 80 s (110 atoms, 4 k-points) on 16 vCPUs (AMD EPYC), summing to 32 min.", "PBEsol+U single point (22 atoms, 3×3×3 k-mesh, spin-polarised): 20 s on 4 vCPUs (AMD EPYC).", "PBEsol+U single point (22 atoms, 54 k-points, spin-polarised): 12 s on 16 vCPUs (AMD EPYC).", "PBEsol+U relaxation (22 atoms, 3×3×3 k-mesh, spin-polarised, 5 steps): 12 s on 16 vCPUs (AMD EPYC).", "PBEsol+U single point with band energies, 2 runs (22 atoms, 54 k-points, spin-polarised): 17 s (bands at 25 k-points) and 26 s (bands at 34 k-points) on 16 vCPUs (AMD EPYC).", "PBEsol+U DFPT permittivity and Born charges with their ground state (22 atoms, 3×3×3 k-mesh, further k-points of its own for the field's response, spin-polarised): 55 s on 16 vCPUs (AMD EPYC).", "phono3py and FourPhonon, phonon Boltzmann transport with three-phonon scattering and randomly sampled four-phonon processes, after a fit of force constants to given forces (22 atoms, 375 three-phonon q-points): 6.7 min on 16 vCPUs (AMD EPYC).", "Together these used 11 vCPU-hours."]}}